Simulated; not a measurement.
{"formula": "IrZn4", "space_group": "I4/m", "property": "Bader charges", "method": {"name": "r²SCAN, with Bader's analysis of the density", "program": "our DFT code", "known_error": "In our tests on over 100 crystals, our DFT code's and VASP's mean charges of an element differed by 0.01 e in the median, and by about 0.3 e at most, in perchlorates, where our DFT code's match a calculation with all the electrons."}, "notes": ["A Bader charge is not an oxidation state: in a salt it's usually smaller, and in an alloy it also counts how the atoms share the space.", "Our own script averages the atoms' charges, and gives any maximum of the density on a bond between two like atoms of a non-metal or metalloid to those atoms.", "Electrons between the atoms, as in an electride, count as an atom's unless the density has a maximum there.", "The values leave out spin–orbit coupling."], "caution": "The crystal's structure or ground state is in some doubt; see the notes after the results.", "structure": {"cell": {"a": 6.052, "c": 3.755}, "sites": [["Ir", "2a", 0, 0, 0], ["Zn", "8h", 0.2057, 0.3952, 0]], "relaxed_in": "r²SCAN", "starting_structure": "a calculated one from the Alexandria database"}, "values": {"mean_charges_e": {"Ir": -1.14, "Zn": 0.29}, "mean_basin_volumes_Å3": {"Ir": 20.1, "Zn": 12.2}}, "ground_state": {"method": "r²SCAN", "program": "our DFT code", "energy_above_hull_meV_per_atom": 38, "magnetic_order": "none"}, "notes_on_the_results": {"notes": ["The remaining notes are on the crystal's structure and ground state.", "Another structure of this formula, one built by analogy with a form of LiZn₄, in space group C2/c, lies 38 meV per atom below the crystal."]}, "run_times": {"this_property": ["Our DFT code, r²SCAN single point with Bader charges (5 atoms, 1,296 k-points): 22 s on 4 vCPUs (Intel Xeon)."]}}